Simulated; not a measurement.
{"formula": "Y2FeIn", "space_group": "P4/mmm", "property": "magnetic ordering temperature, exchange couplings and magnons", "method": {"name": "r²SCAN linear response, with a classical Monte Carlo", "program": "The DFT code and UppASD 6.0.2"}, "notes": ["The spins are turned slightly, with all the electrons free to relax, and the energy is mapped on E = −Σ J e·e over pairs of unit vectors, so a positive J favours parallel spins.", "The Curie–Weiss temperature is much rougher than an ordering temperature, and can have the wrong sign where couplings compete.", "A coupling's neighbours are the number of such pairs that an atom of its first site has, on average.", "The remaining notes are on the crystal's structure and ground state.", "r²SCAN puts the magnetic metals Cr, Fe and Co too low in energy beside many of their compounds, so one that has been made can seem unstable, most of all where that element is among its competing phases.", "r²SCAN can give a metal moments that are too large, or that the real one lacks, and can choose the wrong order."], "caution": "Some of these results are doubtful; see the notes after them.", "values": {"curie_temperature_K": 527, "mean_field_temperature_K": 705, "curie_weiss_temperature_K": 705, "model_keeps_the_order": true, "magnon_bandwidth_meV": 286, "mean_spins_with_what_they_induce_μB": {"Fe": 1.9}, "chief_couplings": [{"pair": "Fe–Fe", "distance_Å": 3.54, "neighbours": 4, "J_meV": 30.0}, {"pair": "Fe–Fe", "distance_Å": 5.01, "neighbours": 4, "J_meV": 5.5}, {"pair": "Fe–Fe", "distance_Å": 7.08, "neighbours": 4, "J_meV": 7.5}, {"pair": "Fe–Fe", "distance_Å": 7.66, "neighbours": 2, "J_meV": -5.1}, {"pair": "Fe–Fe", "distance_Å": 7.92, "neighbours": 8, "J_meV": -0.6}, {"pair": "Fe–Fe", "distance_Å": 8.44, "neighbours": 8, "J_meV": 1.5}]}, "structure": {"cell": {"a": 3.54, "c": 7.658}, "sites": [["Y", "2g", 0, 0, 0.2255], ["Fe", "1c", 0.5, 0.5, 0], ["In", "1d", 0.5, 0.5, 0.5]], "relaxed_in": "r²SCAN", "starting_structure": "a guess, made by putting other elements into a structure that a learned potential had relaxed, and scaling its cell"}, "ground_state": {"method": "r²SCAN", "program": "dft", "energy_above_hull_meV_per_atom": 168, "magnetic_order": "ferromagnetic"}, "notes_on_the_results": {"notes": ["In this calculation it is a metal. The moment on Y (0.33 μB) counts as induced, and not as a spin. Induced moments are by Hirshfeld's partitioning.", "All of one atom's couplings add up to: Fe +182 meV. The model fades them out between 12 and 24 Å, and each sum is of the faded ones, though the chief couplings are given whole.", "In the model this order is stable against every small turn, so no spiral, canting or other order lies lower.", "The magnons are from linear spin-wave theory without anisotropy, and the stiffness D of ħω = Dq² is 893 meV Å², the geometric mean of three principal values that run from 610 to 1100. That is an exchange stiffness A of 7.1 pJ/m. But the long waves depend too much on distant couplings for that to be given as a value. The higher magnons would be broadened by the electrons' spin flips.", "The response is on a k-mesh of 1,000 points, with a smearing of 0.1 eV.", "A metal's distant couplings converge slowly. In our test on 142 metals of up to 16 atoms, by the force theorem, a k-mesh 1.5 times as fine, with the couplings faded out by 36 Å, changed the mean-field temperature by a median 1%. It changed those stiffnesses and magnon speeds that we would give as values by a median 3%, and one in ten by over 14%, and it reversed the order's stability against small turns in 9 of the metals."]}, "run_times": {"this_property": ["r²SCAN single point (4 atoms, 144 k-points, spin-polarised, light settings): 6 s on 4 vCPUs (AMD EPYC).", "r²SCAN single point with exchange couplings (4 atoms, 1,000 k-points, spin-polarised): 4.5 min on 4 vCPUs (Intel Xeon).", "UppASD, classical Heisenberg Monte Carlo temperature scan with the model's ground state and spin waves (1 spin and 307 couplings per cell, supercells of some thousands of spins): 4.5 min on 2 vCPUs (AMD EPYC).", "Together these used 27 vCPU-minutes."]}}